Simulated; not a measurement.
{"formula": "Ta3Co5", "space_group": "Cmcm", "property": "altermagnetism and spin splitting", "method": {"name": "r²SCAN", "program": "dft", "known_error": "Its classing of a given order agreed with a second analysis for all 137 antiferromagnets in our tests, so it is as sure as the calculated order and structure."}, "notes": ["These values belong to the calculated collinear order, which may well not be the real one, and another order would have others.", "The values leave out spin–orbit coupling.", "The remaining notes are on the crystal's structure and ground state.", "r²SCAN puts the magnetic metals Cr, Fe and Co too low in energy beside many of their compounds, so one that has been made can seem unstable, most of all where that element is among its competing phases.", "r²SCAN can give a metal moments that are too large, or that the real one lacks, and can choose the wrong order."], "caution": "The crystal's structure or ground state is in some doubt; see the notes after the results.", "values": {"is_altermagnet": false, "largest_spin_moment_within_a_sphere_μB": 1.67, "best_other_order_less_best_altermagnet_meV_per_magnetic_atom": -15}, "structure": {"cell": {"a": 8.002, "b": 6.37, "c": 8.359}, "sites": [["Ta", "4c", 0, 0.021, 0.25], ["Ta", "8e", 0.291, 0, 0], ["Co", "4c", 0, 0.4877, 0.25], ["Co", "8f", 0, 0.2096, 0.5078], ["Co", "8g", 0.2373, 0.7472, 0.25]], "relaxed_in": "r²SCAN", "starting_structure": "a calculated one from the Alexandria database"}, "ground_state": {"method": "r²SCAN", "program": "dft", "energy_above_hull_meV_per_atom": 47, "magnetic_order": "antiferromagnetic", "kind_of_order_is_decided_in_this_method": false}, "notes_on_the_results": {"notes": ["In the calculated order, spins are parallel out to 2.52 Å, and opposed in all of the Co1–Co3 pairs at 2.60 Å and in all of the Co2–Co2 pairs at 2.67 Å. An element's sites are numbered as they come in the structure. The real crystal's pattern can be another.", "It isn't an altermagnet, since a translation takes one spin's atoms to the other's, which makes the two spins' bands the same at every k-point. Of the orders that were searched, the best altermagnet lies 15 meV per Co higher. That compares the best order of each sort on the structure and k-points of the search's rougher runs, and so leaves out what each gains by relaxing.", "The remaining notes are on the crystal's structure and ground state.", "The crystal's relaxation moved far from the starting structure.", "The magnetic order is undecided, since the lowest states are too close to rank with confidence."]}}